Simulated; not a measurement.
{"formula": "PdPtIn", "space_group": "P2_1/m", "property": "optical response and colour of a metal", "method": {"name": "r²SCAN", "program": "dft", "known_error": "In our tests on 21 metals, its reflectance near 633 nm missed the measured one by 4 percentage points in the median, but by 19 to 28 in copper, TiN and AuAl₂, and in an earlier test by 38 in VN."}, "notes": ["The spectrum is that of independent particles, without local fields or spin–orbit coupling. The free electrons' damping isn't calculated, but taken as 0.1 eV. The transitions between bands are smeared by 0.1 eV, and their lifetimes, which would smooth peaks and dips, are left out.", "A reflectance is a flat surface's at normal incidence, and the colour is that of its mirror reflection in daylight. They and ε are means over polarisations. The film is free-standing and has that mean ε, and the sunlight is AM1.5G. The sphere is far smaller than the wavelength, and a value for a range is a mean over photon energy.", "The lowest plasmon is taken as the first energy at which ε₁ rises through zero with an ε₂ under 2, or under 5 if that zero is sharp."], "values": {"unscreened_plasma_energy_of_free_electrons_eV": 6.46, "least_unscreened_plasma_energy_over_polarisations_eV": 6.08, "polarisation_of_plasmon_and_onset": "in the direction in which the crystal conducts best", "lowest_plasmon_eV": null, "interband_onset_eV": null, "reflectance_percent": {"450 nm": 48, "550 nm": 55, "633 nm": 59, "650 nm": 60}, "permittivity_at_633_nm": {"ε1": -6.3, "ε2": 14}, "interband_ε2": {"0.5 eV": 38, "0.75 eV": 18, "1 eV": 16, "1.25 eV": 16, "1.5 eV": 18, "2 eV": 13, "3 eV": 9.1, "5 eV": 6.0}, "plasmonic_quality_−ε1/ε2_at_633_nm": 0.45, "colour_CIELAB": {"L*": 79, "a*": 1, "b*": 7, "C*": 7}, "sunlight_absorbed_by_an_opaque_piece_percent": 35, "daylight_through_a_10_nm_film_percent": 33, "width_of_hyperbolic_range_eV": 0.0, "absorption_of_a_small_sphere_in_water_um2_per_um3": {"400 to 700 nm": 23, "700 to 1350 nm": 5.7}, "mean_interband_ε2_from_800_to_2500_nm": 19}, "structure": {"cell": {"a": 4.916, "b": 4.703, "c": 4.921, "beta": 118.63}, "sites": [["Pd", "2e", 0.1617, 0.25, 0.0087], ["Pt", "2e", 0.8299, 0.25, 0.3551], ["In", "2e", 0.5058, 0.25, 0.7061]], "relaxed_in": "r²SCAN", "starting_structure": "a calculated one from the Alexandria database"}, "ground_state": {"method": "r²SCAN", "program": "dft", "energy_above_hull_meV_per_atom": 88, "magnetic_order": "none"}, "notes_on_the_results": {"notes": ["The free electrons' plasma energy is 6.46 eV (6.8 along b, 6.5 perpendicular to the ab plane and 6.1 along a). The plasmon is given for light polarised in the direction in which the crystal conducts best. That polarisation's ε₁ first rises through zero at 3.67 eV, but with an ε₂ of 7.4 that is too damped to count as a plasmon. That polarisation has no plasmon up to 24 eV.", "For light polarised in the direction in which the crystal conducts best, the ε₂ of the transitions between bands is already over 1 at 0.3 eV, the lowest energy that is looked at, so no onset is given.", "At 633 nm, depending on the polarisation, the reflectance runs from 57 to 60%, a contrast of 3 points.", "The absorption of a small sphere of it in water has no strong, clear peak between 0.5 and 5 eV, but rises to 60 μm² per μm³ by 5 eV. The sphere's plasmon needs ε₁ near −3.5 and a small ε₂.", "From 3.68 eV to 4.90 eV, ε₁ is negative for one polarisation and positive for another, and that is the widest of several such stretches. But to count as hyperbolic it has to be larger in size than ε₂ in both, and no such range is 0.05 eV wide. Within that stretch it comes nearest at 4.16 eV, where ε is −0.65 + 7.1i at 6° from a and 0.59 + 6.7i along b.", "The remaining notes are on the crystal's structure and ground state.", "Another structure of this formula, one from Alexandria in space group C2/m, lies 65 meV per atom below the crystal."]}, "run_times": {"this_property": ["r²SCAN single point with independent-particle optics (6 atoms, 640 k-points, 103 bands, k·p interpolation between the k-points): 3.1 min on 4 vCPUs (Intel Xeon)."]}}